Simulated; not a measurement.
{"step": "PH3* → PH2* + H*", "face": "Ni₂Al₃(10-11)", "about": "Part of a network of reactions for the thermal atomic layer deposition of Ni2Al3 on itself. The slab was cut from the crystal at rev-vdW-DF2's lattice (a = 4.023, c = 4.895 Å), and is 8.5 Å thick, with its lowest 56% of atoms held and Al outermost. In rev-vdW-DF2 it had the lowest surface energy of 27 endings of 9 low-index faces that aren't polar, each in its smallest cell, at chemical potentials midway between those of the film's equilibria with its two neighbouring solids. In rev-vdW-DF2's tests of this slab with Cl, CO and an adatom, a finer k-mesh than the energies' moved an energy of adsorption by up to 0.01 eV (0.9%), a wider cell (where the site was the same) by 0.01 eV (0.9%), and more held layers by 0.04 eV (2.9%), where the percentages are of those energies' mean size.", "method": "Plane-wave PAW DFT in our DFT code. rev-vdW-DF2 made the structures and vibrations, from starts that learned potentials proposed, and r²SCAN+rVV10, optB88-vdW and RPBE are single points on those structures. optB88-vdW is close kin to rev-vdW-DF2, so their agreement shows little, and RPBE has no dispersion, so it binds large fragments too weakly. A star marks what is adsorbed. Each fragment is alone in its cell on a clean face, where a film that grows is crowded and rough. Energies are electronic, with no zero-point energy unless they say so. The slab is Al60Ni30, with its lowest 50 atoms held, in a cell of 1.21 nm² by 25 Å, with a dipole correction. Its k-mesh is 2×2 shifted for structures and 3×3 for energies, which are extrapolated from a Gaussian smearing of 0.2 eV. Each energy had a search for lower electronic states. rev-vdW-DF2's also tested for a magnet, and the other methods have spin only where it found one. Wavenumbers are with the slab held still, so by the reduced mass the stretch of a bond to one of its atoms is too low, by up to about half where that atom is much the lighter. Reactants and products are each at their lowest found, and apart, from runs that aren't among those timed here. Free molecules and solids were relaxed in rev-vdW-DF2 too, in cells and meshes of their own, and each method has one cutoff for them and the slab. Atoms count as bonded within 1.22 times the sum of their covalent radii plus 0.1 Å, and hollows of different stacking aren't told apart.", "search": "The learned potential PET-MAD began 18 scans and 40 guesses with the bonds half made, and refined the lowest, which it also tried at 24 other places. Another learned potential climbed from 32 copies of the lowest tops. DFT tried 4 of the lowest paths, and a lower one may exist. Moves between sites and conformers are taken to be faster than the step. One calculator jumped between all these structures, which is the likely cause of any warning on its trajectory's energy.", "known_errors": ["Against 15 barriers of small molecules on Ru, Rh, Ir and NiAl, derived from measurements (three are those of functionals that match molecular beams, one of them RPBE), the mean absolute error was 0.41 eV (46% of the mean size) in rev-vdW-DF2, 0.50 (55%) in r²SCAN+rVV10, 0.35 (39%) in optB88-vdW and 0.16 (18%) in RPBE. On average rev-vdW-DF2 put the 7 from the gas 0.56 eV (77%) too low, the 5 splittings on the surface 0.29 eV (31%) too low and the 3 recombinations 0.28 eV (22%) too high. In rev-vdW-DF2, 29 differences between them of over 0.2 eV (0.87 on average) were 58% off, and 86% had the right sign. So rev-vdW-DF2 missed our pass mark (0.2 eV and 25%, with differences under 50% off and 85% right in sign). RPBE met it. Trends between faces are barely tested. No measured case had a halogen, a precursor or a large ligand, or was on Mo or a silicide.", "A random 162 steps were searched again on PET-MAD alone, about three times as hard and from another seed. In rev-vdW-DF2 its top was over 0.1 eV lower (about 14% of a typical barrier) in 24, and that much higher in 11. Only 10 of the lower ones were converged saddles that lead to the products, and those were at most 0.5 eV lower.", "As a test of the program alone, VASP made r²SCAN+rVV10 single points on the same structures for 1099 steps of smaller fragments without spin. Its barriers differed from our DFT code's by a mean 0.004 eV (0.6% of their mean size), and by at most 0.03."], "outcome": "The top is a saddle that was converged on DFT's forces, with a negative curvature along its mode. DFT relaxations from its two sides gave the structures before and after it. Those could stop at 0.05 eV/Å, so either may be a shelf and no true minimum.", "top_above_the_reactants_eV": {"rev-vdW-DF2": 0.34, "r²SCAN+rVV10": 0.39, "optB88-vdW": 0.36, "RPBE": 0.36, "range": "0.05 eV, 14% of their mean size (0.05 eV without RPBE)"}, "top_above_the_free_molecule_eV": {"rev-vdW-DF2": -0.39, "r²SCAN+rVV10": -0.4, "optB88-vdW": -0.38, "RPBE": 0.0, "range": "0.40 eV, 137% of their mean size (0.02 eV without RPBE)", "signs": "too near zero to tell"}, "reaction_energy_eV": {"rev-vdW-DF2": -1.14, "r²SCAN+rVV10": -1.26, "optB88-vdW": -1.18, "RPBE": -1.11, "range": "0.15 eV, 13% of their mean size (0.12 eV without RPBE)", "signs": "agree"}, "rates": {"about": "By transition-state theory, at kT/h over the highest in free energy of the top and the two sides, with no tunnelling, diffusion or count of equivalent paths. Where two fragments meet, a constant is per site, and is to be multiplied by both coverages. The adsorbate's atoms vibrate harmonically on a rigid slab, with imaginary modes and those under 50 cm⁻¹ raised to that, which understates the entropy of what is loosely bound.", "°C": [200, 300, 400], "forward": {"rev-vdW-DF2_zero_point_change_to_the_top_eV": -0.09, "rev-vdW-DF2_prefactor_over_the_top_at_300_°C_per_s": "1.1e+12", "log10_rate_constant_per_s": {"rev-vdW-DF2": [9.3, 9.8, 10.2], "r²SCAN+rVV10": [8.9, 9.4, 9.9], "optB88-vdW": [9.2, 9.7, 10.1], "RPBE": [9.1, 9.6, 10.0], "range": [0.4, 0.4, 0.3], "range_without_RPBE": [0.4, 0.4, 0.3]}}, "backward": {"rev-vdW-DF2_zero_point_change_to_the_top_eV": -0.03, "rev-vdW-DF2_prefactor_over_the_top_at_300_°C_per_s": "1.1e+13", "log10_rate_constant_per_s": {"rev-vdW-DF2": [-2.4, 0.3, 2.2], "r²SCAN+rVV10": [-4.2, -1.2, 1.0], "optB88-vdW": [-3.1, -0.2, 1.7], "RPBE": [-2.3, 0.4, 2.3], "range": [1.9, 1.6, 1.3], "range_without_RPBE": [1.8, 1.5, 1.2]}}, "from_the_gas": {"about": "Of an ideal gas that is trapped at every collision, and then either leaves or takes this step, on 15 sites a nm².", "collisions_per_site_and_s_at_10_Pa": [14000.0, 13000.0, 12000.0], "log10_chance_per_collision": {"rev-vdW-DF2": [0.0, -0.1, -0.2], "r²SCAN+rVV10": [0.0, -0.1, -0.2], "optB88-vdW": [0.0, -0.1, -0.3], "RPBE": [-3.0, -2.9, -2.8], "range": [3.0, 2.8, 2.6], "range_without_RPBE": [0.0, 0.0, 0.1]}}}, "in_rev-vdW-DF2": {"apart": {"PH3*": "P to 1 Al", "H*": "H to 1 Al", "PH2*": "P to 2 Al"}, "along_the_path": {"before": {"eV_against_the_top_on_the_structures_mesh": -0.38, "parting_P1–H3_Å": 1.42, "bonded": "P to 1 Al"}, "top": {"eV_against_the_top_on_the_structures_mesh": 0.0, "parting_P1–H3_Å": 1.55, "bonded": "P to 1 Al"}, "after": {"eV_against_the_top_on_the_structures_mesh": -1.35, "parting_P1–H3_Å": 3.25, "bonded": "P to 2 Al; H to 1 Al"}}, "at_the_top": {"bonds_to_the_slab_Å": {"P1–Al(s)": [2.4]}, "own_bonds_Å": {"P1–H2": 1.45, "P1–H3": 1.55, "P1–H4": 1.43}, "bader_charge_e": -0.6, "bader_charges_e": {"P1": 0.58, "H2": -0.42, "H3": -0.29, "H4": -0.46}, "work_function_eV": {"clean": 3.87, "with_it": 3.86}, "largest_move_of_a_slab_atom_Å": 0.22, "wavenumbers_cm-1": "744i 70 126 250 384 422 496 913 1143 1439 2127 2268", "structure_Å": "P1 0.00 0.00 2.31; H2 -1.08 0.35 3.20; H3 1.38 0.62 1.97; H4 0.59 -0.94 3.20; Al(s) -0.44 -0.85 0.11"}}, "notes": ["No barrier was sought between the gas and its adsorbed state."], "run_times": ["a search for a fragment's poses with the learned potential PET-MAD (94 atoms): 172 s on 16 vCPUs (Intel Xeon).", "a search for a step's saddles with the learned potential PET-MAD (94 atoms): 3,602 s on 16 vCPUs (Intel Xeon).", "rev-vdW-DF2 search for a saddle and its ends in our DFT code, with the learned potential PET-MAD choosing the steps, 2 runs (94 atoms): 1,313 to 1,353 s each on 16 vCPUs (Intel Xeon).", "rev-vdW-DF2 relaxation of a slab in our DFT code (90 atoms): 31 s on 16 vCPUs (AMD EPYC).", "rev-vdW-DF2 single point on a slab in our DFT code, with a search for lower electronic states, 3 runs (90 to 94 atoms): 43 to 650 s each on 16 vCPUs (Intel Xeon).", "r²SCAN+rVV10 single point on a slab in our DFT code, with a search for lower electronic states, 2 runs (90 to 94 atoms): 135 to 149 s each on 16 vCPUs (AMD EPYC).", "optB88-vdW single point on a slab in our DFT code, with a search for lower electronic states, 2 runs (90 to 94 atoms): 32 to 58 s each on 16 vCPUs (AMD EPYC).", "RPBE single point on a slab in our DFT code, with a search for lower electronic states, 2 runs (90 to 94 atoms): 36 to 42 s each on 16 vCPUs (AMD EPYC).", "searches for saddles and their ends with a learned potential, and not DFT (94 atoms): 18 s on one shared H100.", "rev-vdW-DF2 force constants of an adsorbate by finite differences in our DFT code (94 atoms): 533 s on 16 vCPUs (Intel Xeon)."]}